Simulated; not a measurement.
{"formula": "SrZr(BO3)2", "space_group": "R-3", "property": "surface energy and band edges", "of": {"face": "(1 0 -1 4)", "termination": "O, with O at 0.38 Å and SrZrB2O2 at 1.00 Å beneath it as cut"}, "method": {"name": "r²SCAN on a slab, with HSE06 for the band edges that are marked so", "program": "dft", "known_error": "In our tests on ten faces, ionisation energies were on average 0.4 eV off in HSE06 and 0.8 in r²SCAN, and up to 1.1 and 1.7 too low (MgO), and seven faces' affinities 0.3 and 0.4 eV off on average, and up to 0.9 and 1.2; the surface energy is untested."}, "notes": ["The band edges are the crystal's own, and leave out the face's states in the gap.", "The cut breaks 4.9 Sr–O (2.57 Å) and 4.9 Zr–O (2.09 Å) bonds per nm², for the two new faces together.", "The slab is bare and stoichiometric. A learned potential (PET-OMat) chose its cut and starting positions, from which r²SCAN relaxed it, with its middle held. A reconstruction may have been missed.", "The remaining notes are on the crystal's structure and ground state.", "The gap in r²SCAN is typically 20 to 30% too narrow, by our tests."], "structure": {"cell": {"a": 5.049, "c": 16.655}, "sites": [["Sr", "3a", 0, 0, 0], ["Zr", "3b", 0, 0, 0.5], ["B", "6c", 0, 0, 0.2401], ["O", "18f", 0.0375, 0.4268, 0.908]], "relaxed_in": "r²SCAN", "starting_structure": "a calculated one, made by putting other elements into a structure from the Materials Project or the Crystallography Open Database and relaxing it with the learned potential PET-OMat", "slab": {"atoms": 60, "thickness_A": 18.1, "surface_cell": {"a": 5.05, "b": 8.05, "gamma": 90.0}}}, "values": {"surface_energy_J_per_m2": 0.86, "ionisation_energy_eV": 6.96, "electron_affinity_eV": 1.69, "ionisation_energy_hse06_eV": 7.8, "electron_affinity_hse06_eV": 1.31, "gap_at_face_eV": 4.46, "filled_surface_states_above_valence_top_eV": 0.81, "tensile_surface_stress_averaged_over_directions_N_per_m": 1.4, "outer_atoms_move_out_from_slab_middle_A": {"O": -0.32}}, "ground_state": {"method": "r²SCAN", "program": "dft", "energy_above_hull_meV_per_atom": 0, "magnetic_order": "none"}, "run_times": {"this_property": ["The learned potential PET-OMat, first guess at the structure, which DFT may not use (10 atoms): 10 s on 4 vCPUs (Intel Xeon).", "The learned potential PET-OMat, screening and relaxations of candidate slabs, 3 runs (at most 128 atoms): from 93 s (1 face) to 16 min (13 faces) on 16 vCPUs (AMD EPYC), summing to 19 min.", "r²SCAN relaxation in a fixed cell (30 atoms, 12 k-points, cell with vacuum, 6 steps): 4 s on one H100 GPU.", "r²SCAN relaxation in a fixed cell (40 atoms, 8 k-points, cell with vacuum, 7 steps): 27 s on 16 vCPUs (AMD EPYC).", "r²SCAN single point, 4 runs: from 5 s (10 atoms, 96 k-points) to 26 s (40 atoms, 12 k-points, cell with vacuum) on 4 vCPUs, summing to 61 s.", "r²SCAN relaxation in a fixed cell, 4 runs (cell with vacuum): from 35 s (60 atoms, 8 k-points, 7 steps) to 57 s (80 atoms, 8 k-points, 5 steps) on 16 vCPUs (Intel Xeon), summing to 2.9 min.", "r²SCAN single point, 5 runs (cell with vacuum): from 16 s (60 atoms, 6 k-points) to 49 s (80 atoms, 12 k-points) on 16 vCPUs (Intel Xeon), summing to 2.7 min.", "r²SCAN single point, 3 runs: from 13 s (20 atoms, 60 k-points) to 37 s (40 atoms, 6 k-points, cell with vacuum) on 4 vCPUs (Intel Xeon), summing to 69 s.", "r²SCAN single point with band energies, 3 runs (bands at 29 k-points, cell with vacuum): from 54 s (60 atoms, 12 k-points) to 92 s (80 atoms, 12 k-points) on 16 vCPUs (Intel Xeon), summing to 3.5 min.", "r²SCAN single point with band energies, 2 runs (10 atoms, bands at 1 k-point): 4 s (50 k-points) and 5 s (4×4×4 k-mesh) on 4 vCPUs (Intel Xeon).", "HSE06 single point with band energies (10 atoms, 50 k-points, bands at 2 k-points): 12 s on 16 vCPUs (Intel Xeon).", "HSE06 single point, 3 runs (6 k-points, cell with vacuum): from 64 s (30 atoms) to 87 s (60 atoms) on 16 vCPUs (Intel Xeon), summing to 3.8 min.", "Together these used 8.9 vCPU-hours and 4 s of an H100.", "These runs were for 3 cuts of its faces together."]}}